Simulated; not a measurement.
{"formula": "BaPt2Ge2", "space_group": "Cmcm", "property": "electric field gradients and quadrupole couplings", "method": {"name": "r²SCAN", "program": "dft", "known_error": "These runs use's own PAW data, which differ from the ground state's."}, "notes": ["The gradients are for atoms at rest. Vzz is the tensor's principal value of largest size. A coupling is the size of eQVzz/h, for the isotope's tabulated quadrupole moment Q (Stone, IAEA, INDC(NDS)-0833, 2021).", "Spin–orbit coupling is left out, which can move the gradients at and beside Pt. In our tests it moved some heavy elements' by next to nothing, and Bi's in Bi₂Se₃ by over half.", "We haven't compared a gradient at Pt with measurement, so the known error doesn't cover it."], "caution": "Some of these results are doubtful; see the notes after them.", "values": {"sites": {"Ba": {"Vzz_1e21_V_per_m2": -13.0, "asymmetry": 0.7, "isotope": "137Ba", "quadrupole_coupling_size_MHz": 74.1, "highest_NQR_line_MHz": 40.0}, "Pt": {"Vzz_1e21_V_per_m2": 22.7, "asymmetry": 0.46, "Vzz_axis": "at 63° to its shortest bond (to Ge)"}, "Ge": {"Vzz_1e21_V_per_m2": 9.46, "asymmetry": 0.12, "isotope": "73Ge", "quadrupole_coupling_size_MHz": 44.8, "highest_NQR_line_MHz": 7.47}}}, "structure": {"cell": {"a": 7.088, "b": 5.69, "c": 11.48}, "sites": [["Ba", "4c", 0, 0.2156, 0.25], ["Pt", "8e", 0.2089, 0, 0], ["Ge", "8f", 0, 0.3061, 0.5845]], "relaxed_in": "r²SCAN", "starting_structure": "a calculated one, made by putting other elements into a structure from the Materials Project or the Crystallography Open Database and relaxing it with the learned potential PET-OMat"}, "ground_state": {"method": "r²SCAN", "program": "dft", "energy_above_hull_meV_per_atom": 20, "magnetic_order": "none"}, "notes_on_the_results": {"notes": ["By Löwdin's projections in the DFT code, Pt's d orbitals hold 9.00 electrons, and dxy + dx²−y² − (dxz + dyz)/2 − dz² is −0.20, with z along the axis of Vzz. These counts move charge from anions to cations, so they compare only between sites with like neighbours, and to about 0.03 electron. A positive imbalance makes Vzz more positive, but uneven p orbitals, which aren't counted, often outweigh it.", "The gradient at Pt is what is left of large parts that cancel.", "At Ba and Ge, a coarser mesh of k-points may change the gradient by up to a quarter, or by 0.04 × 10²¹ V/m² where it is small.", "The remaining notes are on the crystal's structure and ground state.", "The crystal lies 20 meV per atom above another structure of this formula, one from OQMD in space group C2/c."]}, "run_times": {"this_property": ["r²SCAN single point with electric field gradients (10 atoms, 1,728 k-points): 2.2 min on 4 vCPUs (Intel Xeon).", "r²SCAN single point with electric field gradients on a coarser k-mesh as a check (10 atoms, 768 k-points): 68 s on 4 vCPUs (Intel Xeon).", "r²SCAN single point (10 atoms, 432 k-points): 38 s on 4 vCPUs (AMD EPYC).", "Together these used 16 vCPU-minutes."]}}